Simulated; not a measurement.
{"formula": "Na3CmO4", "space_group": "Fmmm", "property": "magnetic ground state among collinear orders", "method": {"name": "r²SCAN", "program": "dft", "known_error": "On compounds of Ce, Yb and the actinides in our tests, it told rightly whether a magnet has a net moment or is an antiferromagnet in 29 of 41, and gave moments to 30 of 43 that have no magnetic order."}, "notes": ["The moments are spins alone, and a site's is that within a sphere whose radius is about 0.4 of its atom's shortest bond.", "A label such as O1 counts that element's sites, in the structure's order.", "The values with spin–orbit coupling rest on a further run, with no atom moved and the spins started along c. All the others leave it out.", "The polarisation is averaged over about 0.1 eV.", "Nearly all the compounds of Cm from which the hull is built are copies of like elements' compounds, so a missing competing phase is likelier than usual.", "A partly filled 5f shell has several states in r²SCAN, and a calculation can end in one that is up to 0.1 eV per atom above the lowest, with another gap and another ranking of the magnetic orders.", "The moments on curium are the spins alone, without the orbital moment, which opposes the spin and is usually as large or larger. The real moments on curium, and their order, may be quite different, or they may vanish.", "The ground state's two gaps alone don't show whether spin–orbit coupling has inverted the bands.", "r²SCAN can choose the wrong magnetic order in a metal."], "caution": "Some of these results are doubtful; see the notes after them.", "values": {"magnetic_order": "ferromagnetic", "kind_of_order_is_decided_in_this_method": false, "net_moment_μB_per_formula_unit": 5.0, "magnetisation_T": 0.56, "site_moments_μB": {"Cm": 4.93, "O1": -0.18, "O2": -0.16, "O3": -0.17}, "spin_polarisation_at_fermi_level_percent": 100, "whole_band_gap_of_the_insulating_spin_eV": 3.53, "with_spin_orbit": {"sizes_of_spin_moments_μB": {"Cm": 4.68, "O": 0.14}, "net_spin_moment_μB_per_formula_unit": 4.85}, "without_it_on_the_same_k_points": {"sizes_of_spin_moments_μB": {"Cm": 4.93, "O": 0.17}, "net_spin_moment_μB_per_formula_unit": 5.0}, "list_of_orders": [{"order": "parallel spins", "energy_meV_per_magnetic_atom": 0}, {"order": "spins opposed in none of the Cm–Cm pairs at 3.46 Å, none at 4.58 Å and all at 5.73 Å", "energy_meV_per_magnetic_atom": 2.4}, {"order": "spins opposed in all of the Cm–Cm pairs at 3.46 Å, none at 4.58 Å and none at 5.73 Å", "energy_meV_per_magnetic_atom": 38}, {"order": "spins opposed in all of the Cm–Cm pairs at 3.46 Å, none at 4.58 Å and all at 5.73 Å", "energy_meV_per_magnetic_atom": 39}, {"order": "spins opposed in none of the Cm–Cm pairs at 3.46 Å, all at 4.58 Å and all at 5.73 Å", "energy_meV_per_magnetic_atom": 213}]}, "structure": {"cell": {"a": 6.614, "b": 9.538, "c": 13.256}, "sites": [["Na", "8e", 0.25, 0.25, 0], ["Na", "8f", 0.25, 0.25, 0.25], ["Na", "8i", 0, 0, 0.1181], ["Cm", "8i", 0, 0, 0.3695], ["O", "8d", 0.25, 0, 0.25], ["O", "8g", 0.2768, 0, 0], ["O", "16m", 0, 0.2093, 0.3722]], "relaxed_in": "r²SCAN", "starting_structure": "a guess, made by putting other elements into another crystal's structure, with its cell estimated from like compounds, by learned potentials and a fit to DFT's volumes"}, "ground_state": {"method": "r²SCAN", "program": "dft", "energy_above_hull_meV_per_atom": 0}, "notes_on_the_results": {"notes": ["By their coarse meshes of k-points, the list's energies can be several meV off.", "The magnetic order is undecided, since the lowest states are too close to rank with confidence. One of them has opposed spins and no net moment, and the values are for another. The pairs that O bridges at over 140° are Cm–O–Cm at 4.58 Å (180°).", "This is the lowest state found from 11 collinear starts. The list's distances and energies, per Cm, are from rougher runs with fewer k-points, on the structure relaxed from parallel spins. With the full k-points, and relaxed only where that promised a gain, the best other state lies 2.2 meV per Cm higher. The list leaves out further states, from +93 up.", "It is a half-metal, with its gap in the minority spin. r²SCAN puts the filled 5f levels of curium too high and the empty ones too low, which can close a gap, and then makes its magnetic order and spin polarisation unreliable. Such salts are usually insulators, so the real crystal may well have a gap."]}}